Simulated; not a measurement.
{"formula": "La2MgGa7", "space_group": "P-4m2", "property": "plasma frequency and Fermi velocity", "method": {"name": "r²SCAN", "program": "The DFT code and BoltzTraP2 26.3.1", "known_error": "In our tests on 28 metals, its plasma frequencies missed the measured ones by 13% in the median and were mostly too high, most of all in the magnets Fe and FeSn, at 1.7 and 2.6 times the measured."}, "notes": ["BoltzTraP2 interpolated the bands from 1560 irreducible k-points. The sums over the Fermi surface are at 300 K, without spin–orbit coupling. The plasma frequency is Drude's, unscreened. All electrons are taken to have one mean free path λ, which isn't calculated. Correlations that make electrons heavier are left out."], "values": {"plasma_frequency_eV": 4.19, "rms_fermi_velocity_1e5_m_per_s": 5.32, "resistivity_times_mean_free_path_1e-16_ohm_m2": 16.8, "lowest_plasma_frequency_eV": 4.1, "highest_plasma_frequency_eV": 4.22, "resistivity_times_mean_free_path_along_best_axis_1e-16_ohm_m2": 15.4, "resistivity_times_mean_free_path_along_worst_axis_1e-16_ohm_m2": 17.6}, "structure": {"cell": {"a": 4.391, "c": 10.779}, "sites": [["La", "2g", 0, 0.5, 0.2591], ["Mg", "1a", 0, 0, 0], ["Ga", "1b", 0.5, 0.5, 0], ["Ga", "1c", 0.5, 0.5, 0.5], ["Ga", "1d", 0, 0, 0.5], ["Ga", "2g", 0, 0.5, 0.6281], ["Ga", "2g", 0, 0.5, 0.8582]], "relaxed_in": "r²SCAN", "starting_structure": "a calculated one from the Alexandria database"}, "ground_state": {"method": "r²SCAN", "program": "dft", "energy_above_hull_meV_per_atom": 21, "magnetic_order": "none"}, "notes_on_the_results": {"notes": ["The plasma frequency is 4.22 eV in the ab plane and 4.10 along c, with a root mean square of 4.19. On their own k-mesh, these sums have 0.49 states per eV and atom at the Fermi level.", "The resistivity times λ is 17.6 × 10⁻¹⁶ Ω m² in the ab plane and 15.4 along c, with a harmonic mean of 16.8."]}, "run_times": {"this_property": ["r²SCAN single point with band energies (10 atoms, 256 k-points, bands at 50 k-points): 25 s on 4 vCPUs (AMD EPYC).", "r²SCAN single point with band energies, 8 runs (10 atoms, 256 k-points): from 12 s (bands at 105 k-points) to 69 s (bands at 1,560 k-points) on 16 vCPUs (AMD EPYC), summing to 3.5 min.", "BoltzTraP2, band interpolation and Boltzmann transport, 5 runs (10 atoms): from 3 s (6 bands, 50 irreducible k-points) to 19 s (7 bands, 1,560 irreducible k-points) on 4 vCPUs (Intel Xeon), summing to 40 s.", "Together these used 61 vCPU-minutes."]}}